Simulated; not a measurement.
{"formula": "Hf6PtAl2", "space_group": "P-62m", "property": "relaxed structure and formation energy", "method": {"name": "r²SCAN", "program": "dft", "known_error": "On alloys and other crystals with few anions or none in our tests, it missed measured formation enthalpies by 0.05 eV per atom and volumes by 1.5% on average. Its competing phases and elements may have used one too. Put on one zero, their energies agreed within 0.13 meV per atom in nine of ten, but about one magnetic run in fifty ended in another state."}, "notes": ["A learned potential took the relaxation's first steps, and DFT finished it. No distortion of lower symmetry was looked for, except any that an order of spins or orbitals brings, so the crystal may be unstable against one.", "The values with spin–orbit coupling rest on a further run, with no atom moved. All the others leave it out.", "The hull is built from a list of measured and predicted phases of these elements, in the same method. Most of those were relaxed by a learned potential and then loosely by DFT, which in a few left the potential's cell as it was.", "In our tests the cohesive energies of 22 transition metals missed by 0.4 eV per atom on average, and a compound carries its elements' errors in proportion.", "The states at the Fermi level are averaged over about 0.1 eV.", "A label such as Hf1 counts that element's sites, in the structure's order.", "The formation energy is relative to hcp Hf, fcc Pt and fcc Al.", "Our list of phases has no other structure of this formula, so none was compared."], "values": {"formation_energy_eV_per_atom": -0.52, "energy_above_hull_meV_per_atom": 0, "cohesive_energy_eV_per_atom": 6.19, "band_gap_eV": 0.0, "states_at_fermi_level_per_eV_per_atom": 0.7, "unenhanced_sommerfeld_coefficient_mJ_per_K2_per_mol_of_atoms": 1.64, "density_g_per_cm3": 12.09, "volume_Å3_per_atom": 20.15, "magnetic_order": "none", "formation_energy_with_spin_orbit_eV_per_atom": -0.525, "band_gap_with_spin_orbit_eV": 0.0, "states_at_fermi_level_with_spin_orbit_per_eV_per_atom": 0.71, "dimensions_of_bonding": 3, "is_polar": false, "nearest_neighbours_Å": {"Hf–Pt": 2.69, "Hf–Al": 2.94}, "neighbours": {"Hf1": "4 Al at 2.94 Å, 8 Hf (2 at 3.13, 4 at 3.25 and 2 at 3.34 Å) and 1 Pt at 3.16 Å", "Hf2": "2 Pt at 2.69 Å, 2 Al at 2.94 Å and 8 Hf (2 at 3.13, 4 at 3.25 and 2 at 3.34 Å)", "Pt": "9 Hf (6 at 2.69 and 3 at 3.16 Å)", "Al": "9 Hf at 2.94 Å"}, "shortest_distances_of_other_pairs_Å": {"Pt–Pt": 3.34, "Al–Al": 3.34}, "lowest_mixture_of_other_formulas": [{"formula": "Hf4Al3", "space_group": "P6/mmm", "share_of_atoms": 0.518, "formation_energy_eV_per_atom": -0.446, "structure_is_from": "the Materials Project"}, {"formula": "Hf2Pt", "space_group": "Fd-3m", "share_of_atoms": 0.333, "formation_energy_eV_per_atom": -0.846, "structure_is_by_analogy": true}, {"formula": "Hf", "share_of_atoms": 0.148}], "energy_above_that_mixture_meV_per_atom": -7}, "structure": {"cell": {"a": 7.919, "c": 3.34}, "sites": [["Hf", "3f", 0.3988, 0, 0], ["Hf", "3g", 0.7331, 0, 0.5], ["Pt", "1a", 0, 0, 0], ["Al", "2d", "1/3", "2/3", 0.5]], "relaxed_in": "r²SCAN", "before_relaxation": {"source": "a calculated one from the Materials Project", "space_group": "P-62m", "cell": {"a": 7.903, "c": 3.334}, "sites": [["Hf", "3f", 0.3989, 0, 0], ["Hf", "3g", 0.733, 0, 0.5], ["Pt", "1a", 0, 0, 0], ["Al", "2d", "1/3", "2/3", 0.5]]}}, "notes_on_the_results": {"notes": ["The relaxed crystal is itself among the listed phases, one from the Materials Project, and the Materials Project or the COD lists a sample in its space group.", "No lower state came from starting with parallel or opposed spins."]}, "run_times": {"relaxation_and_ground_state": ["r²SCAN single point, 12 runs: from 9 s (9 atoms, 275 k-points, light settings) to 5.3 min (18 atoms, 198 k-points, spin-polarised, light settings) on 4 vCPUs, summing to 12 min.", "r²SCAN single point (9 atoms, 275 k-points, spin-polarised, light settings): 3 s on one H100 GPU.", "r²SCAN relaxation, 2 runs (9 atoms): 20 s (275 k-points, 5 steps) and 53 s (735 k-points, 4 steps) on 4 vCPUs (Intel Xeon 6975P-C).", "r²SCAN single point with band energies (9 atoms, 300 k-points, bands at 144 k-points): 38 s on 4 vCPUs (AMD EPYC 9R45).", "r²SCAN single point with density of states (9 atoms, 144 k-points, 1,152-point k-mesh for the density of states): 25 s on 4 vCPUs (Intel Xeon 6975P-C).", "r²SCAN+SOC single point with density of states (9 atoms, 144 k-points, 1,152-point k-mesh for the density of states): 30 s on 16 vCPUs (AMD EPYC).", "Together these used 66 vCPU-minutes and 3 s of an H100."]}}